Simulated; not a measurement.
{"formula": "MgAg2In", "space_group": "Fm-3m", "property": "dilute substitutional solute", "of": {"solute": "Hf"}, "method": {"name": "r²SCAN supercell, relaxed in a fixed cell and corrected for its strain", "program": "dft", "known_error": "In pure non-magnetic metals, plain r²SCAN missed 22 measured heats of solution by 0.13 eV on average and up to 0.5, 32 changes of volume by 0.6 Å³ and up to 3.8, with transition metals' the worst, and 18 bindings with a vacancy by 0.07 eV and up to 0.2, and all three heats at saturation were 0.3 to 0.7 eV too high; no compound was checked."}, "notes": ["One atom of Hf took the place of one of Mg or Ag or In in a supercell of 48 atoms that repeats every 9.5 Å, and the atoms were relaxed in the fixed cell. Each of three unlike sites was calculated."], "values": {"replaces": "Mg", "heat_of_solution_from_its_element_eV": 0.19, "chemical_potential_of_the_replaced_atom_for_that_heat_from_its_element_eV": -0.46, "heat_of_solution_at_saturation_eV": 0.76, "change_of_volume_Å3_per_solute_atom": 2.2}, "structure": {"cell": {"a": 6.69}, "sites": [["Mg", "4a", 0, 0, 0], ["Ag", "8c", 0.25, 0.25, 0.25], ["In", "4b", 0.5, 0.5, 0.5]], "relaxed_in": "r²SCAN", "starting_structure": "a calculated one from the Materials Project"}, "ground_state": {"method": "r²SCAN", "program": "dft", "energy_above_hull_meV_per_atom": 0, "magnetic_order": "none"}, "notes_on_the_results": {"notes": ["Its heat of solution on Mg is 0.19 eV, counted from hcp Hf (space group P6_3/mmc). That is for the growth of the host that favours the solute most, with a chemical potential, counted from the element at 0 K, of −0.46 eV for Mg, in equilibrium with solid AgIn₂ (structure by analogy) and solid Ag₃In (structure by analogy). The heat would be 0.78 eV on Ag and 1.03 eV on In, in the growth that favours each. So those differences needn't be site preferences. The Hf prefers the site of Mg to that of Ag by 0.70 eV where the host is grown poorest in Mg, the site of Mg to that of Ag by 0.43 eV where it is poorest in Ag, and the site of Mg to that of Ag by 0.63 eV where it is poorest in In. At saturation the heat on Mg is 0.76 eV, with chemical potentials, counted from the elements at 0 K, of −0.55 eV for Hf and −0.45 eV for Mg, in equilibrium with solid Mg₃Ag₇In₂ from Alexandria, solid Ag₃In (structure by analogy) and solid Hf₂In₅ from the Materials Project. That heat depends on how stable solid Mg₃Ag₇In₂ and solid Ag₃In really are, for which only a predicted structure was used. The higher the heat at saturation, the less dissolves.", "With the Hf on Mg, relaxing moves the nearest atoms: 8 Ag by 0.05 Å outwards; 6 In by 0.06 Å inwards on average. The Hf stays on the site, and as nearest neighbours has 8 Ag at 2.95 Å and 6 In at 3.25 to 3.30 Å. By the cell's stress and the host's bulk modulus, each atom of Hf would swell the crystal by 2.2 Å³, or 12% of a mean atom's volume. This state has no moments, and no run started with one on the solute.", "On Ag the Hf would change the volume by +9.3 Å³, and has 4 In at 2.90 Å, 4 Mg at 3.03 Å and 6 Ag at 3.22 to 3.28 Å. On In it would change the volume by +4.5 Å³, and has 8 Ag at 2.84 Å and 6 Mg at 3.33 to 3.35 Å.", "No site between the atoms was calculated. Each cell was relaxed again after the Hf had been pushed 0.3 Å off its place, so that no symmetry could hold it. That gained no more than 0.02 eV. A lower form may still have been missed. Zero-point motion and the entropy of vibrations are left out."]}, "run_times": {"this_property": ["Choice of a supercell: 2 s on 16 vCPUs (AMD EPYC).", "r²SCAN single point, 3 runs (4 atoms, 12×12×12 k-mesh): 7 s each on 4 vCPUs (AMD EPYC), summing to 21 s.", "r²SCAN single point, 6 runs (48 atoms): from 38 s (18 k-points, spin-polarised) to 2.0 min (144 k-points) on 16 vCPUs (AMD EPYC), summing to 7.7 min.", "r²SCAN relaxation in a fixed cell, 9 runs (48 atoms, 18 k-points): from 19 s (3 steps) to 81 s (7 steps) on 16 vCPUs (AMD EPYC), summing to 6.4 min.", "Together these used 3.8 vCPU-hours.", "Its runs, timed or not, include those on the perfect crystal, but not any shared ones behind its elements' energies and its competing phases."]}}